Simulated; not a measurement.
{"material": "amorphous Zr₈₃Si₁₇ oxide", "family": "amorphous high-κ oxides", "design": {"base": "Zr", "second": "Si", "second_percent": 17, "third": null, "third_percent": 0, "fourth": null, "fourth_percent": 0, "nitrogen": 0}, "nominal_atomic_percent": {"O": 66.67, "Si": 5.67, "Zr": 27.67}, "method": "One cell of this glass, which learned potentials quenched from the melt and DFT then relaxed. One cell's values scatter about the glass's. Springs kept the hot anions from pairing. So fast a quench leaves more disorder than a real glass has, and the composition may really crystallise or unmix. VASP then calculated the cells in r²SCAN+rVV10 at one k-point, without spin. A cell counts as relaxed if no force is over 0.15 eV/Å. A learned potential proposes how the ions follow a strain or a field, and directions in which it slides are pinned. That can leave one cell's modulus a fifth too high. The moduli are Voigt's averages, an upper bound. Neighbours are counted within 1.32 times the cation's usual distance to its three nearest anions, and their means are over the cations. The mean bond length averages each kind of bond's median. The formation energy is from the elements' crystals and molecules, whose runs had their own cutoff and k-meshes, with no correction. The electrons' responses are plain r²SCAN's. The spectrum is of independent electrons on a finer mesh, with the empty bands raised by HSE06's shift. Tauc's line is fitted where α is 30,000 to 200,000 per cm, and no gap is given where it ends well below the cells' lowest transitions. The index is at 633 nm, from ε∞ in a finite field, with that spectrum's dispersion.", "check_against_measurements": {"summary": "Against measurements on dense films and bulk glasses of oxides and oxynitrides, this method's mean error, and its root-mean-square error in a change, were: density 1% low and 5% (45 cases); Young's modulus 18% low and 21% (29 cases); index 1% high and 3% (34 cases); dielectric constant κ 3% low and 37% (76 cases); Tauc gap 13% low and 23% (31 cases, and 1 with no value). Over amorphous materials of all sorts, they were 1% high and 2% for 50 bond lengths, and 1% high and 13% for 53 coordination numbers. No formation energy or thermal conductivity was compared.", "properties": {"density": {"bar": "met", "least_change_taken_as_resolved": "12%"}, "Young's modulus": {"bar": "missed, with an error in a change of 21% (23% among films), against a bar of 11% and 64% for predicting no change", "least_change_taken_as_resolved": "26%"}, "refractive index": {"bar": "missed, with an error in a change of 4.1% among films, against a bar of 3.5% and 19% for predicting no change", "least_change_taken_as_resolved": "7%"}, "dielectric constant κ": {"bar": "missed, with an error in a change of 37% (45% among films), against a bar of 15% and 90% for predicting no change", "least_change_taken_as_resolved": "57%"}, "Tauc gap": {"bar": "missed, with an error in a change of 23%, against a bar of 9% and 39% for predicting no change", "least_change_taken_as_resolved": "26%"}, "mean bond length": {"bar": "missed, with an error in a change of 2.7% among films, against a bar of 2% and 22% for predicting no change", "least_change_taken_as_resolved": "4%"}, "mean coordination number": {"bar": "missed, with an error in a change of 13% (15% among films), against a bar of 10% and 69% for predicting no change", "least_change_taken_as_resolved": "17%"}}}, "known_limit": "In the comparison with measurements, five of nine films with much La or Zr had a calculated κ of 1.6 to 1.8 times the measured one, though two of LaLuO₃ had a third too little. So a rise in κ that comes from adding either may not be real.", "atoms_in_the_cell": {"O": 66, "Si": 5, "Zr": 28}, "density_g_per_cm3": 5.025, "youngs_modulus_gpa": 114.554, "mean_coordination": 6.0, "mean_bond_length_angstrom": 2.075, "formation_energy_ev_per_atom": -3.535, "bulk_modulus_gpa": 124.8, "shear_modulus_gpa": 42.521, "failures": [], "structure_from_the_learned_potential": {"cubic_cell_side_angstrom": 10.747, "positions_angstrom": {"O": [[6.191, 3.791, 8.827], [8.252, 8.935, 6.974], [8.305, 7.992, 9.9], [2.961, 10.105, 6.402], [0.836, 0.36, 9.278], [10.327, 8.04, 2.423], [3.585, 1.355, 10.398], [3.123, 4.249, 9.349], [1.56, 4.9, 6.219], [5.696, 10.193, 6.536], [3.733, 1.837, 7.72], [8.465, 2.399, 10.098], [9.472, 5.233, 10.379], [4.21, 6.76, 8.551], [5.61, 0.495, 1.596], [5.711, 8.951, 8.962], [10.437, 0.886, 1.006], [5.896, 2.381, 6.139], [9.939, 3.664, 1.792], [1.48, 2.974, 1.294], [10.055, 4.753, 4.577], [7.536, 4.821, 1.676], [4.367, 8.231, 5.099], [8.422, 7.376, 4.586], [3.118, 1.252, 2.322], [4.456, 4.766, 6.872], [1.95, 10.071, 3.788], [4.699, 6.337, 1.055], [8.044, 5.569, 8.04], [2.485, 7.548, 6.912], [2.841, 7.93, 2.78], [10.642, 8.786, 10.664], [10.005, 6.313, 6.778], [8.422, 2.862, 5.268], [8.349, 1.88, 2.273], [0.092, 1.816, 3.41], [7.282, 0.632, 4.84], [0.038, 0.632, 6.921], [1.891, 1.748, 5.167], [6.104, 0.625, 9.592], [3.693, 3.852, 2.027], [10.589, 8.397, 8.07], [3.931, 2.795, 4.355], [6.589, 9.119, 4.056], [0.875, 5.815, 9.103], [0.723, 9.249, 5.854], [0.547, 2.782, 9.751], [4.807, 8.977, 0.941], [0.812, 6.981, 4.684], [8.228, 9.738, 1.098], [6.096, 2.811, 0.528], [4.761, 5.804, 3.963], [6.044, 7.221, 6.658], [1.801, 4.809, 3.643], [6.54, 6.005, 10.049], [9.762, 3.363, 7.603], [6.35, 3.206, 3.475], [2.339, 9.95, 0.893], [9.525, 9.881, 4.376], [3.116, 9.432, 8.866], [4.718, 0.197, 4.235], [7.106, 5.128, 5.176], [7.036, 7.402, 2.366], [7.967, 1.187, 7.355], [8.77, 10.574, 9.549], [1.617, 6.163, 1.067]], "Si": [[0.818, 5.367, 4.849], [9.977, 2.03, 2.024], [9.115, 9.263, 10.511], [7.412, 1.802, 5.945], [6.066, 10.342, 4.928]], "Zr": [[9.942, 1.681, 8.596], [7.363, 1.033, 0.424], [5.032, 2.351, 2.245], [5.259, 4.113, 5.113], [4.342, 8.458, 7.288], [3.707, 1.219, 5.897], [3.688, 10.041, 2.498], [6.204, 7.484, 0.607], [9.711, 6.652, 8.819], [0.573, 4.487, 0.069], [1.587, 1.219, 0.229], [4.458, 2.832, 9.241], [6.243, 7.131, 4.627], [0.379, 0.332, 4.924], [9.753, 8.162, 5.945], [7.218, 10.095, 8.1], [4.438, 10.21, 10.144], [2.341, 8.344, 4.894], [1.301, 9.76, 7.849], [5.917, 5.736, 8.106], [8.915, 4.617, 6.391], [7.557, 4.259, 10.48], [2.559, 5.595, 7.85], [3.39, 5.813, 2.311], [8.563, 8.728, 3.022], [8.262, 3.923, 3.205], [2.094, 2.797, 3.304], [1.172, 8.138, 1.365]]}}, "structure_relaxed_by_dft": {"cubic_cell_side_angstrom": 10.741, "positions_angstrom": {"O": [[6.236, 3.786, 8.805], [8.256, 8.927, 6.967], [8.29, 8.011, 9.877], [2.972, 10.087, 6.384], [0.83, 0.368, 9.278], [10.324, 8.028, 2.407], [3.591, 1.358, 10.417], [3.191, 4.208, 9.307], [1.542, 4.9, 6.227], [5.706, 10.177, 6.533], [3.766, 1.764, 7.741], [8.468, 2.394, 10.118], [9.449, 5.244, 10.371], [4.2, 6.759, 8.558], [5.607, 0.488, 1.589], [5.699, 8.935, 8.979], [10.438, 0.872, 1.011], [5.887, 2.376, 6.137], [9.911, 3.656, 1.777], [1.467, 2.978, 1.302], [10.042, 4.754, 4.577], [7.516, 4.832, 1.691], [4.37, 8.251, 5.056], [8.42, 7.364, 4.581], [3.114, 1.251, 2.339], [4.456, 4.769, 6.856], [1.942, 10.065, 3.772], [4.671, 6.357, 1.032], [8.03, 5.619, 8.016], [2.5, 7.526, 6.879], [2.832, 7.925, 2.771], [10.641, 8.781, 10.648], [10.017, 6.311, 6.778], [8.412, 2.87, 5.286], [8.331, 1.866, 2.274], [0.082, 1.826, 3.411], [7.3, 0.631, 4.847], [0.022, 0.643, 6.92], [1.891, 1.739, 5.167], [6.094, 0.626, 9.592], [3.687, 3.843, 2.028], [10.59, 8.402, 8.064], [3.923, 2.797, 4.357], [6.6, 9.114, 4.052], [0.884, 5.799, 9.111], [0.73, 9.261, 5.857], [0.553, 2.791, 9.747], [4.808, 8.975, 0.953], [0.796, 6.986, 4.682], [8.225, 9.736, 1.097], [6.079, 2.812, 0.517], [4.757, 5.8, 3.949], [6.019, 7.22, 6.649], [1.794, 4.81, 3.645], [6.538, 5.993, 10.045], [9.725, 3.385, 7.624], [6.345, 3.194, 3.475], [2.362, 9.948, 0.877], [9.527, 9.861, 4.366], [3.11, 9.428, 8.849], [4.734, 0.217, 4.235], [7.099, 5.133, 5.159], [7.023, 7.405, 2.353], [7.956, 1.175, 7.366], [8.765, 10.583, 9.55], [1.609, 6.148, 1.074]], "Si": [[0.81, 5.369, 4.852], [9.959, 2.019, 2.022], [9.116, 9.27, 10.505], [7.408, 1.8, 5.957], [6.079, 10.337, 4.924]], "Zr": [[9.933, 1.69, 8.595], [7.363, 1.021, 0.432], [5.018, 2.34, 2.251], [5.253, 4.114, 5.104], [4.334, 8.45, 7.276], [3.714, 1.212, 5.898], [3.687, 10.031, 2.51], [6.194, 7.491, 0.585], [9.718, 6.661, 8.813], [0.549, 4.489, 0.094], [1.59, 1.237, 0.217], [4.525, 2.789, 9.243], [6.231, 7.129, 4.613], [0.368, 0.343, 4.925], [9.76, 8.155, 5.934], [7.215, 10.065, 8.111], [4.418, 10.199, 10.15], [2.339, 8.341, 4.887], [1.301, 9.767, 7.85], [5.91, 5.737, 8.106], [8.896, 4.633, 6.39], [7.558, 4.255, 10.489], [2.567, 5.578, 7.859], [3.386, 5.803, 2.302], [8.561, 8.709, 3.015], [8.249, 3.93, 3.21], [2.083, 2.795, 3.309], [1.179, 8.129, 1.352]]}}, "run_times": ["melt and quench on the learned potential PET-MAD-S 1.6 (with VASP's single points, to correct its pressure), 6 runs (99 to 102 atoms): 5,682 to 7,324 s each on 4 vCPUs (AMD EPYC).", "r²SCAN+rVV10 relaxation in VASP, 6 runs (99 to 102 atoms): 228 to 685 s each on 16 vCPUs (AMD EPYC, Intel Xeon).", "r²SCAN response to a field in VASP, 4 runs (99 to 102 atoms): 1,128 to 1,693 s each on 16 vCPUs (AMD EPYC, Intel Xeon).", "r²SCAN+rVV10 force constants in VASP, 4 runs (99 to 102 atoms): 540 to 758 s each on 16 vCPUs (AMD EPYC, Intel Xeon).", "r²SCAN+rVV10 elastic constants in VASP, 6 runs (99 to 102 atoms): 747 to 1,381 s each on 16 vCPUs (AMD EPYC, Intel Xeon).", "HSE06 levels in VASP, 4 runs (99 to 102 atoms): 187 to 263 s each on 16 vCPUs (AMD EPYC, Intel Xeon).", "r²SCAN optical spectrum in VASP, 4 runs (99 to 102 atoms): 597 to 912 s each on 16 vCPUs (AMD EPYC)."]}